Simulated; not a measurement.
{"series": "Adatoms on Au(100)", "what_changes": "the adatom", "about": "These values are gathered from the members' own records, and the series may have further members that aren't given here. A pair of members is compared in the methods that have both. The methods disagree on it if two put it in opposite orders, each by more than any stated margin, and it's otherwise too close to tell if one is within that margin. Signs are counted likewise. A percentage is null where the mean size is within the margin. Agreement between methods doesn't show that they're right.", "quantities": [{"quantity": "barrier for hopping, in the easiest direction, in eV", "methods_and_checks": ["Plane-wave PAW in the DFT code. Sites and paths were searched on a learned potential that was corrected to each member's first method, and were converged in every semilocal one, while any hybrid's values are single points. A barrier for hopping is the highest saddle on the lowest route that was found from the adatom's lowest site to a copy of it, less that site's energy. On flat faces, mostly of metals, r²SCAN+rVV10's barriers have a median error of 26% against 87 measurements, which misses our mark of 20%."], "members": [{"member": "H", "r²SCAN+rVV10": 0.251, "PBEsol": 0.206, "RPBE": 0.242}, {"member": "B", "note": "Its own record lists a doubt.", "r²SCAN+rVV10": 0.831, "PBEsol": 0.923, "RPBE": 0.644}, {"member": "C", "r²SCAN+rVV10": 0.607, "PBEsol": 0.698, "RPBE": 0.45}, {"member": "N", "r²SCAN+rVV10": 0.209, "PBEsol": 0.307, "RPBE": 0.272}, {"member": "O", "r²SCAN+rVV10": 0.065, "PBEsol": 0.052, "RPBE": 0.065}, {"member": "F", "r²SCAN+rVV10": 0.136, "PBEsol": 0.161, "RPBE": 0.154}, {"member": "Na", "r²SCAN+rVV10": 0.195, "PBEsol": 0.191, "RPBE": 0.19}, {"member": "Mg", "r²SCAN+rVV10": 0.689, "PBEsol": 0.677, "RPBE": 0.636}, {"member": "Al", "note": "Its own record lists a doubt.", "r²SCAN+rVV10": 0.873, "PBEsol": 0.91, "RPBE": 0.835}, {"member": "Si", "r²SCAN+rVV10": 1.063, "PBEsol": 1.142, "RPBE": 0.975}, {"member": "P", "r²SCAN+rVV10": 0.957, "PBEsol": 1.043, "RPBE": 0.877}, {"member": "S", "r²SCAN+rVV10": 0.443, "PBEsol": 0.51, "RPBE": 0.345}, {"member": "Cl", "r²SCAN+rVV10": 0.133, "PBEsol": 0.147, "RPBE": 0.152}, {"member": "Ti", "note": "Its own record lists a doubt, and the adatom is only metastable on the surface. A rearranged structure has an adsorption energy of -5.16 eV in r²SCAN+rVV10.", "r²SCAN+rVV10": 1.076, "PBEsol": 1.237, "RPBE": 1.114}, {"member": "V", "r²SCAN+rVV10": 0.867, "PBEsol": 1.021, "RPBE": 0.865}, {"member": "Cr", "r²SCAN+rVV10": 0.69, "PBEsol": 0.795, "RPBE": 0.659}, {"member": "Mn", "r²SCAN+rVV10": 0.747, "PBEsol": 0.884, "RPBE": 0.735}, {"member": "Fe", "r²SCAN+rVV10": 1.025, "PBEsol": 1.176, "RPBE": 0.993}, {"member": "Co", "r²SCAN+rVV10": 0.974, "PBEsol": 1.135, "RPBE": 0.899}, {"member": "Ni", "r²SCAN+rVV10": 0.963, "PBEsol": 1.172, "RPBE": 0.94}, {"member": "Cu", "r²SCAN+rVV10": 0.896, "PBEsol": 0.906, "RPBE": 0.721}, {"member": "Zn", "note": "Its own record lists a doubt."}, {"member": "Ga", "r²SCAN+rVV10": 0.587, "PBEsol": 0.637, "RPBE": 0.413}, {"member": "Y", "note": "Its own record lists a doubt, and the adatom is only metastable on the surface. A rearranged structure has an adsorption energy of -6.80 eV in r²SCAN+rVV10.", "r²SCAN+rVV10": 0.763, "PBEsol": 0.798, "RPBE": 0.693}, {"member": "Zr", "note": "Its own record lists a doubt, and the adatom is only metastable on the surface.", "r²SCAN+rVV10": 1.41, "PBEsol": 1.401}, {"member": "Mo", "note": "Its own record lists a doubt, and the adatom is only metastable on the surface. A rearranged structure has an adsorption energy of -3.85 eV in r²SCAN+rVV10.", "r²SCAN+rVV10": 0.752, "PBEsol": 1.024, "RPBE": 0.756}, {"member": "Ru", "note": "Its own record lists a doubt, and the adatom is only metastable on the surface. A rearranged structure has an adsorption energy of -4.48 eV in r²SCAN+rVV10.", "r²SCAN+rVV10": 1.147, "PBEsol": 1.395, "RPBE": 1.145}, {"member": "Rh", "note": "Its own record lists a doubt, and the adatom is only metastable on the surface. A rearranged structure has an adsorption energy of -4.44 eV in r²SCAN+rVV10.", "r²SCAN+rVV10": 1.109, "PBEsol": 1.37, "RPBE": 1.09}, {"member": "Pd", "r²SCAN+rVV10": 0.948, "PBEsol": 1.003, "RPBE": 0.783}, {"member": "Ag", "r²SCAN+rVV10": 0.607, "PBEsol": 0.634, "RPBE": 0.448}, {"member": "In", "r²SCAN+rVV10": 0.426, "PBEsol": 0.461, "RPBE": 0.276}, {"member": "Sn", "r²SCAN+rVV10": 0.744, "PBEsol": 0.774, "RPBE": 0.636}, {"member": "Sb", "r²SCAN+rVV10": 0.937, "PBEsol": 0.967, "RPBE": 0.853}, {"member": "Os", "note": "Its own record lists a doubt, and the adatom is only metastable on the surface. A rearranged structure has an adsorption energy of -5.09 eV in r²SCAN+rVV10.", "r²SCAN+rVV10": 1.438, "PBEsol": 1.69, "RPBE": 1.447}, {"member": "Ir", "note": "Its own record lists a doubt, and the adatom is only metastable on the surface. A rearranged structure has an adsorption energy of -5.33 eV in r²SCAN+rVV10.", "r²SCAN+rVV10": 1.422, "PBEsol": 1.669, "RPBE": 1.399}, {"member": "Pt", "r²SCAN+rVV10": 1.267, "PBEsol": 1.299, "RPBE": 1.087}, {"member": "Au", "r²SCAN+rVV10": 0.714, "PBEsol": 0.744, "RPBE": 0.525}, {"member": "Pb", "r²SCAN+rVV10": 0.598, "PBEsol": 0.633, "RPBE": 0.507}, {"member": "Bi", "r²SCAN+rVV10": 0.839, "PBEsol": 0.863, "RPBE": 0.756}]}, {"quantity": "adsorption energy, in eV", "methods_and_checks": ["Plane-wave PAW in the DFT code. Sites and paths were searched on a learned potential that was corrected to each member's first method, and were converged in every semilocal one, while any hybrid's values are single points. An adsorption energy is from the clean slab and the free atom, and is negative where the atom binds. Against 26 measured adsorption energies of metal atoms, nearly all on metals, r²SCAN+rVV10's median error is 26% (0.53 eV; always guessing the measured median gives 15%), and it binds too strongly in 21. That misses our mark of 10%."], "members": [{"member": "H", "r²SCAN+rVV10": -2.316, "PBEsol": -2.435, "RPBE": -2.069}, {"member": "B", "note": "Its own record lists a doubt.", "r²SCAN+rVV10": -5.483, "PBEsol": -6.087, "RPBE": -5.043}, {"member": "C", "r²SCAN+rVV10": -4.521, "PBEsol": -5.427, "RPBE": -4.204}, {"member": "N", "r²SCAN+rVV10": -2.017, "PBEsol": -2.887, "RPBE": -2.031}, {"member": "O", "r²SCAN+rVV10": -2.841, "PBEsol": -3.424, "RPBE": -2.565}, {"member": "F", "r²SCAN+rVV10": -3.123, "PBEsol": -3.375, "RPBE": -2.8}, {"member": "Na", "r²SCAN+rVV10": -2.609, "PBEsol": -2.538, "RPBE": -2.13}, {"member": "Mg", "r²SCAN+rVV10": -2.766, "PBEsol": -2.692, "RPBE": -2.034}, {"member": "Al", "note": "Its own record lists a doubt.", "r²SCAN+rVV10": -4.454, "PBEsol": -4.581, "RPBE": -3.757}, {"member": "Si", "r²SCAN+rVV10": -5.187, "PBEsol": -5.538, "RPBE": -4.496}, {"member": "P", "r²SCAN+rVV10": -4.093, "PBEsol": -4.594, "RPBE": -3.517}, {"member": "S", "r²SCAN+rVV10": -3.913, "PBEsol": -4.271, "RPBE": -3.236}, {"member": "Cl", "r²SCAN+rVV10": -2.877, "PBEsol": -2.937, "RPBE": -2.292}, {"member": "Ti", "note": "Its own record lists a doubt, and the adatom is only metastable on the surface. A rearranged structure has an adsorption energy of -5.16 eV in r²SCAN+rVV10.", "r²SCAN+rVV10": -4.454, "PBEsol": -5.167, "RPBE": -4.116}, {"member": "V", "r²SCAN+rVV10": -3.793, "PBEsol": -4.213, "RPBE": -3.279}, {"member": "Cr", "r²SCAN+rVV10": -2.96, "PBEsol": -3.208, "RPBE": -2.429}, {"member": "Mn", "r²SCAN+rVV10": -3.431, "PBEsol": -3.66, "RPBE": -2.718}, {"member": "Fe", "r²SCAN+rVV10": -3.787, "PBEsol": -4.122, "RPBE": -3.065}, {"member": "Co", "r²SCAN+rVV10": -3.75, "PBEsol": -4.021, "RPBE": -2.918}, {"member": "Ni", "r²SCAN+rVV10": -3.691, "PBEsol": -4.232, "RPBE": -3.02}, {"member": "Cu", "r²SCAN+rVV10": -3.642, "PBEsol": -3.592, "RPBE": -2.64}, {"member": "Zn", "note": "Its own record lists a doubt.", "r²SCAN+rVV10": -2.066, "PBEsol": -1.981, "RPBE": -1.105}, {"member": "Ga", "r²SCAN+rVV10": -3.768, "PBEsol": -3.878, "RPBE": -2.9}, {"member": "Y", "note": "Its own record lists a doubt, and the adatom is only metastable on the surface. A rearranged structure has an adsorption energy of -6.80 eV in r²SCAN+rVV10.", "r²SCAN+rVV10": -5.587, "PBEsol": -5.845, "RPBE": -4.732}, {"member": "Zr", "note": "Its own record lists a doubt, and the adatom is only metastable on the surface.", "r²SCAN+rVV10": -5.651, "PBEsol": -6.444, "RPBE": -5.193}, {"member": "Mo", "note": "Its own record lists a doubt, and the adatom is only metastable on the surface. A rearranged structure has an adsorption energy of -3.85 eV in r²SCAN+rVV10.", "r²SCAN+rVV10": -3.081, "PBEsol": -3.653, "RPBE": -2.562}, {"member": "Ru", "note": "Its own record lists a doubt, and the adatom is only metastable on the surface. A rearranged structure has an adsorption energy of -4.48 eV in r²SCAN+rVV10.", "r²SCAN+rVV10": -4.018, "PBEsol": -4.602, "RPBE": -3.262}, {"member": "Rh", "note": "Its own record lists a doubt, and the adatom is only metastable on the surface. A rearranged structure has an adsorption energy of -4.44 eV in r²SCAN+rVV10.", "r²SCAN+rVV10": -3.884, "PBEsol": -4.697, "RPBE": -3.28}, {"member": "Pd", "r²SCAN+rVV10": -3.825, "PBEsol": -3.792, "RPBE": -2.656}, {"member": "Ag", "r²SCAN+rVV10": -2.921, "PBEsol": -2.836, "RPBE": -1.903}, {"member": "In", "r²SCAN+rVV10": -3.516, "PBEsol": -3.531, "RPBE": -2.619}, {"member": "Sn", "r²SCAN+rVV10": -4.368, "PBEsol": -4.545, "RPBE": -3.512}, {"member": "Sb", "r²SCAN+rVV10": -3.818, "PBEsol": -4.145, "RPBE": -3.066}, {"member": "Re", "note": "Its own record lists a doubt, and the adatom is only metastable on the surface. A rearranged structure has an adsorption energy of -4.54 eV in r²SCAN+rVV10.", "r²SCAN+rVV10": -3.913, "PBEsol": -4.319, "RPBE": -3.036}, {"member": "Os", "note": "Its own record lists a doubt, and the adatom is only metastable on the surface. A rearranged structure has an adsorption energy of -5.09 eV in r²SCAN+rVV10.", "r²SCAN+rVV10": -4.552, "PBEsol": -5.111, "RPBE": -3.71}, {"member": "Ir", "note": "Its own record lists a doubt, and the adatom is only metastable on the surface. A rearranged structure has an adsorption energy of -5.33 eV in r²SCAN+rVV10.", "r²SCAN+rVV10": -4.563, "PBEsol": -5.342, "RPBE": -3.801}, {"member": "Pt", "r²SCAN+rVV10": -4.899, "PBEsol": -5.169, "RPBE": -3.859}, {"member": "Au", "r²SCAN+rVV10": -3.439, "PBEsol": -3.361, "RPBE": -2.295}, {"member": "Pb", "r²SCAN+rVV10": -4.003, "PBEsol": -4.199, "RPBE": -3.205}, {"member": "Bi", "r²SCAN+rVV10": -3.466, "PBEsol": -3.848, "RPBE": -2.793}], "agreement": {"margin": 0.02, "all methods": {"on_each_member's_sign": {"agree": 40, "disagree": 0}, "on_each_pair's_order": {"agree": 690, "disagree": 70, "too_close_to_tell": 20}}, "PBEsol against r²SCAN+rVV10": {"on_each_member's_sign": {"agree": 40, "disagree": 0}, "on_each_pair's_order": {"agree": 715, "disagree": 49, "too_close_to_tell": 16}, "mean_difference": -0.331, "mean_absolute_difference_as_percent_of_the_mean_size": 9.4, "mean_absolute_difference_in_changes_between_members_as_percent_of_their_mean_size": 33.2}, "RPBE against r²SCAN+rVV10": {"on_each_member's_sign": {"agree": 40, "disagree": 0}, "on_each_pair's_order": {"agree": 710, "disagree": 50, "too_close_to_tell": 20}, "mean_difference": 0.68, "mean_absolute_difference_as_percent_of_the_mean_size": 18.0, "mean_absolute_difference_in_changes_between_members_as_percent_of_their_mean_size": 28.9}}}, {"quantity": "barrier for exchange with a surface atom, in eV", "methods_and_checks": ["Plane-wave PAW in the DFT code. Sites and paths were searched on a learned potential that was corrected to each member's first method, and were converged in every semilocal one, while any hybrid's values are single points. In an exchange the adatom takes a surface atom's place, and that atom becomes the adatom. On flat faces, mostly of metals, r²SCAN+rVV10's barriers have a median error of 26% against 87 measurements, which misses our mark of 20%."], "members": [{"member": "Na", "r²SCAN+rVV10": 0.746, "PBEsol": 0.809, "RPBE": 0.438}, {"member": "Mg", "r²SCAN+rVV10": 0.296, "PBEsol": 0.367, "RPBE": 0.115}, {"member": "Al", "note": "Its own record lists a doubt.", "r²SCAN+rVV10": 0.113, "PBEsol": 0.152, "RPBE": 0.007}, {"member": "Ti", "note": "Its own record lists a doubt, and the adatom is only metastable on the surface. A rearranged structure has an adsorption energy of -5.16 eV in r²SCAN+rVV10.", "r²SCAN+rVV10": 0.146, "PBEsol": 0.114, "RPBE": 0.026}, {"member": "V", "r²SCAN+rVV10": 0.227, "PBEsol": 0.219, "RPBE": 0.09}, {"member": "Cr", "r²SCAN+rVV10": 0.315, "PBEsol": 0.324, "RPBE": 0.152}, {"member": "Mn", "r²SCAN+rVV10": 0.228, "PBEsol": 0.269, "RPBE": 0.09}, {"member": "Fe", "r²SCAN+rVV10": 0.259, "PBEsol": 0.291, "RPBE": 0.121}, {"member": "Co", "r²SCAN+rVV10": 0.254, "PBEsol": 0.284, "RPBE": 0.13}, {"member": "Ni", "r²SCAN+rVV10": 0.265, "PBEsol": 0.25, "RPBE": 0.121}, {"member": "Cu", "r²SCAN+rVV10": 0.318, "PBEsol": 0.385, "RPBE": 0.191}, {"member": "Zn", "note": "Its own record lists a doubt.", "r²SCAN+rVV10": 0.267, "PBEsol": 0.332, "RPBE": 0.12}, {"member": "Y", "note": "Its own record lists a doubt, and the adatom is only metastable on the surface. A rearranged structure has an adsorption energy of -6.80 eV in r²SCAN+rVV10.", "r²SCAN+rVV10": 0.088, "PBEsol": 0.164, "RPBE": 0.024}, {"member": "Zr", "note": "Its own record lists a doubt, and the adatom is only metastable on the surface.", "r²SCAN+rVV10": 0.046, "PBEsol": 0.087, "RPBE": 0.005}, {"member": "Mo", "note": "Its own record lists a doubt, and the adatom is only metastable on the surface. A rearranged structure has an adsorption energy of -3.85 eV in r²SCAN+rVV10.", "r²SCAN+rVV10": 0.228, "PBEsol": 0.126, "RPBE": 0.072}, {"member": "Ru", "note": "Its own record lists a doubt, and the adatom is only metastable on the surface. A rearranged structure has an adsorption energy of -4.48 eV in r²SCAN+rVV10.", "r²SCAN+rVV10": 0.271, "PBEsol": 0.274, "RPBE": 0.162}, {"member": "Rh", "note": "Its own record lists a doubt, and the adatom is only metastable on the surface. A rearranged structure has an adsorption energy of -4.44 eV in r²SCAN+rVV10.", "r²SCAN+rVV10": 0.286, "PBEsol": 0.307, "RPBE": 0.188}, {"member": "Pd", "r²SCAN+rVV10": 0.369, "PBEsol": 0.418, "RPBE": 0.271}, {"member": "Ag", "r²SCAN+rVV10": 0.424, "PBEsol": 0.49, "RPBE": 0.305}, {"member": "Os", "note": "Its own record lists a doubt, and the adatom is only metastable on the surface. A rearranged structure has an adsorption energy of -5.09 eV in r²SCAN+rVV10.", "r²SCAN+rVV10": 0.135, "PBEsol": 0.124, "RPBE": 0.035}, {"member": "Ir", "note": "Its own record lists a doubt, and the adatom is only metastable on the surface. A rearranged structure has an adsorption energy of -5.33 eV in r²SCAN+rVV10.", "r²SCAN+rVV10": 0.145, "PBEsol": 0.155, "RPBE": 0.064}, {"member": "Pt", "r²SCAN+rVV10": 0.201, "PBEsol": 0.25, "RPBE": 0.135}, {"member": "Au", "r²SCAN+rVV10": 0.296, "PBEsol": 0.35, "RPBE": 0.209}], "agreement": {"margin": 0.02, "all methods": {"on_each_member's_sign": {"agree": 21, "disagree": 0, "too_close_to_tell": 2}, "on_each_pair's_order": {"agree": 190, "disagree": 16, "too_close_to_tell": 47}}, "PBEsol against r²SCAN+rVV10": {"on_each_member's_sign": {"agree": 23, "disagree": 0}, "on_each_pair's_order": {"agree": 205, "disagree": 9, "too_close_to_tell": 39}, "mean_difference": 0.0269, "mean_absolute_difference_as_percent_of_the_mean_size": 16.1, "mean_absolute_difference_in_changes_between_members_as_percent_of_their_mean_size": 32.0}, "RPBE against r²SCAN+rVV10": {"on_each_member's_sign": {"agree": 21, "disagree": 0, "too_close_to_tell": 2}, "on_each_pair's_order": {"agree": 204, "disagree": 5, "too_close_to_tell": 44}, "mean_difference": -0.124, "mean_absolute_difference_as_percent_of_the_mean_size": 48.2, "mean_absolute_difference_in_changes_between_members_as_percent_of_their_mean_size": 37.9}}}]}